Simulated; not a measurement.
{"formula": "Sr2ZnSnSe5", "space_group": "Cmc2_1", "property": "band gap", "method": {"name": "HSE06, without phonons or spin–orbit coupling, but for the values that name the coupling", "program": "dft", "known_error": "In our tests on 27 semiconductors to which it gave under 1 eV, HSE06 missed the measured gap by 0.2 eV on average."}, "notes": ["The change that spin–orbit coupling makes to the gap is from HSE06 made self-consistent with it.", "In our tests on 16 gaps under 4 eV, HSE06 with the coupling was 0.2 eV narrower than measured on average, and it can be 1 eV narrower in an ionic crystal."], "values": {"band_gap_eV": 0.64, "gap_type": "direct", "valence_top_at": "Γ", "conduction_bottom_at": "Γ", "least_direct_gap_eV": 0.64, "band_gap_with_spin_orbit_eV": 0.58, "least_direct_gap_with_spin_orbit_eV": 0.58}, "structure": {"cell": {"a": 4.078, "b": 18.066, "c": 12.714}, "sites": [["Sr", "4a", 0, 0.1036, 0], ["Sr", "4a", 0, 0.125, 0.3714], ["Zn", "4a", 0, 0.4392, 0.2437], ["Sn", "4a", 0, 0.2156, 0.6572], ["Se", "4a", 0, 0.0648, 0.6367], ["Se", "4a", 0, 0.2767, 1.0108], ["Se", "4a", 0, 0.3005, 0.3049], ["Se", "4a", 0, 0.3604, 0.6804], ["Se", "4a", 0, 0.4977, 0.9066]], "relaxed_in": "r²SCAN+rVV10", "starting_structure": "a calculated one from the Alexandria database"}, "ground_state": {"method": "r²SCAN+rVV10", "program": "dft", "energy_above_hull_meV_per_atom": 37, "band_gap_eV": 0.26, "band_gap_with_spin_orbit_eV": 0.21, "magnetic_order": "none"}, "notes_on_the_results": {"notes": ["The coupling changes the ground state's gap by at most a third, and on average narrows its direct gaps by under a third of the least one, so the bands are taken not to be inverted by it."]}, "run_times": {"this_property": ["HSE06 single point with band energies, 2 runs (18 atoms, 60 k-points): 65 s (bands at 5 k-points) and 72 s (bands at 3 k-points) on 32 vCPUs (AMD EPYC).", "HSE06 single point with band energies, 4 runs (18 atoms): from 31 s (10 k-points, bands at 3 k-points) to 57 s (20 k-points, bands at 5 k-points) on 16 vCPUs (AMD EPYC), summing to 2.9 min.", "HSE06+SOC single point (18 atoms, 20 k-points): 2.9 min on 32 vCPUs (AMD EPYC).", "HSE06+SOC single point with band energies (18 atoms, 20 k-points, bands at 5 k-points): 6.4 min on 32 vCPUs (AMD EPYC).", "Together these used 6.9 vCPU-hours."]}}